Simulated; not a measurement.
{"formula": "Y3Ir2Sn4", "space_group": "C2/m", "property": "optical response and colour of a metal", "method": {"name": "r²SCAN", "program": "dft", "known_error": "In our tests on 21 metals, its reflectance near 633 nm missed the measured one by 4 percentage points in the median, but by 19 to 28 in copper, TiN and AuAl₂, and in an earlier test by 38 in VN."}, "notes": ["The spectrum is that of independent particles, without local fields or spin–orbit coupling. The free electrons' damping isn't calculated, but taken as 0.1 eV. The transitions between bands are smeared by 0.1 eV, and their lifetimes, which would smooth peaks and dips, are left out.", "A reflectance is a flat surface's at normal incidence, and the colour is that of its mirror reflection in daylight. They and ε are means over polarisations. The film is free-standing and has that mean ε, and the sunlight is AM1.5G. The sphere is far smaller than the wavelength, and a value for a range is a mean over photon energy.", "The lowest plasmon is taken as the first energy at which ε₁ rises through zero with an ε₂ under 2, or under 5 if that zero is sharp. The strongest peak of energy loss can lie far higher. Over 8 eV ε₁ often grazes zero, so the plasmon can be many eV wide, and another zero could have counted. Its energy hasn't been tested against measurement."], "values": {"unscreened_plasma_energy_of_free_electrons_eV": 2.82, "least_unscreened_plasma_energy_over_polarisations_eV": 2.11, "polarisation_of_plasmon_and_onset": "in the direction in which the crystal conducts best", "lowest_plasmon_eV": 14.53, "interband_onset_eV": null, "reflectance_percent": {"450 nm": 47, "550 nm": 49, "633 nm": 49, "650 nm": 49}, "permittivity_at_633_nm": {"ε1": 5.8, "ε2": 19}, "interband_ε2": {"0.5 eV": 42, "0.75 eV": 33, "1 eV": 26, "1.25 eV": 21, "1.5 eV": 19, "2 eV": 19, "3 eV": 15, "5 eV": 10}, "colour_CIELAB": {"L*": 75, "a*": 0, "b*": 2, "C*": 2}, "sunlight_absorbed_by_an_opaque_piece_percent": 49, "daylight_through_a_10_nm_film_percent": 25, "width_of_hyperbolic_range_eV": 0.0, "absorption_of_a_small_sphere_in_water_um2_per_um3": {"400 to 700 nm": 14, "700 to 1350 nm": 5.6}, "mean_interband_ε2_from_800_to_2500_nm": 27}, "structure": {"cell": {"a": 11.425, "b": 4.503, "c": 8.657, "beta": 107.72}, "sites": [["Y", "2a", 0, 0, 0], ["Y", "4i", 0.3639, 0, 0.3136], ["Ir", "4i", 0.3006, 0, 0.6205], ["Sn", "4i", 0.0812, 0, 0.3878], ["Sn", "4i", 0.3017, 0, 0.9268]], "relaxed_in": "r²SCAN", "starting_structure": "a guess, made by putting other elements into a known structure and scaling its cell"}, "ground_state": {"method": "r²SCAN", "program": "dft", "energy_above_hull_meV_per_atom": 88, "magnetic_order": "none"}, "notes_on_the_results": {"notes": ["The free electrons' plasma energy is 2.82 eV (3.2 at 22° from a, 3.0 along b and 2.1 at 40° from c). The plasmon is given for light polarised in the direction in which the crystal conducts best. That polarisation's ε₁ first rises through zero at 1.05 eV, but with an ε₂ of 24 that is too damped to count as a plasmon. The lowest zero that is sharp, or has little loss, is the plasmon at 14.53 eV.", "For light polarised in the direction in which the crystal conducts best, the ε₂ of the transitions between bands is already over 1 at 0.3 eV, the lowest energy that is looked at, so no onset is given. A clear window, in which it stays under 1 just above the plasmon, is looked for only where the plasmon lies under 5 eV.", "At 633 nm, depending on the polarisation, the reflectance runs from 44 to 53%, a contrast of 8 points by the unrounded values.", "The absorption of a small sphere of it in water has no strong, clear peak between 0.5 and 5 eV, but rises to 49 μm² per μm³ by 5 eV. The sphere's plasmon needs ε₁ near −3.5 and a small ε₂.", "From 2.85 eV to 4.03 eV, ε₁ is negative for one polarisation and positive for another, and that is the widest of several such stretches. But to count as hyperbolic it has to be larger in size than ε₂ in both, and no such range is 0.05 eV wide. Within that stretch it comes nearest at 3.12 eV, where ε is −1.4 + 13i along b and 1.5 + 13i at 52° from a."]}, "run_times": {"this_property": ["r²SCAN single point with independent-particle optics (9 atoms, 288 k-points, 148 bands, k·p interpolation between the k-points): 2.3 min on 4 vCPUs (Intel Xeon)."]}}